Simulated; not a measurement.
{"title": "Fe dissolved in ScAl", "series": ["Fe in intermetallic compounds, on a host atom's site", "Guests in ScAl, on the Al site", "Guests in ScAl, on the Sc site"], "method": "Plane-wave PAW DFT in our DFT code, in a neutral periodic cell of the ideal crystal, of fixed size, at 0 K, with no zero-point energy or spin–orbit coupling. The learned potential PET-OMat-S 1.0 proposed starting structures, and gives none of the values. r²SCAN relaxed them with quicker settings: a 2×2×2 k-mesh, a smearing of 0.2 eV, coarser grids, larger cores for a host's late metals, and plane waves that fade out around 390 eV. r²SCAN's energies are single points at those structures, on a 5×5×5 mesh (interpolated from a coarser one) with that cutoff at 510 eV and a search for lower electronic and magnetic states, and are extrapolated from a smearing of 0.1 eV to none. PBEsol, RPBE and optB86b-vdW gave single points on the coarse mesh, with spin only where r²SCAN has moments and with those structures stretched to each one's own lattice, and take r²SCAN's correction for the mesh.", "definitions": "A solution energy is that of putting one guest atom in the crystal, and is positive where that costs energy. The guest comes from body-centred cubic Fe, whose atoms' moments, in μB, are 2.6 in r²SCAN, 2.1 in PBEsol, 2.2 in RPBE and 2.1 in optB86b-vdW. A removed host atom goes to a reservoir at either of two limits. Each is where the host meets that pure element (hexagonal close-packed Sc; face-centred cubic Al) or, if that comes first, where the other element's vacancies cost nothing. Each method has its own limits, which are named as in r²SCAN. These are outer bounds, which ignore antisites, the host's other compounds and any that the guest would form. A relaxation volume is by how much the defect would swell a free crystal, from the cell's pressure. The strain energy is roughly what that swelling would take off the solution energy, and hasn't been taken off. A route's highest saddle includes the making of any vacancy, and so is its activation energy in equilibrium, along its easiest direction. Routes and sites that aren't listed aren't compared, and may be lower.", "known_errors": "These solution energies haven't been checked against measurements. In compounds, activation energies were on average 51% off the measured ones, and 9 of 10 were too high. That misses our mark for the values. In tests, a final mesh 1.6 times as dense moved 9 solution energies by 0.03 eV on average (0.9% of their size, and 0.06 eV at most). Cells of twice the size moved 15 solution energies by 0.05 eV on average (1.4% of their size, and 0.19 eV at most). VASP in our DFT code's place moved 9 solution energies by 0.01 eV on average (0.3% of their size, and 0.03 eV at most).", "doubts": ["Some of these results are doubtful; see the notes after them."], "host": {"name": "ScAl", "structure": "CsCl type", "space_group": "Pm-3m (221)", "r²SCAN lattice constants, Å": [3.371, 3.371, 3.371], "r²SCAN bulk modulus, GPa": 81, "supercell": "108 sites, at least 14.3 Å from their images", "formation energy, eV per atom": {"r²SCAN": -0.49, "PBEsol": -0.47, "RPBE": -0.43, "optB86b-vdW": -0.48}, "r²SCAN mean Bader charges, e": {"Sc": 1.28, "Al": -1.28}, "r²SCAN chemical potentials, in eV from the pure elements'": {"Sc-rich": {"Sc": 0.0, "Al": -0.98}, "Al-rich": {"Sc": -0.98, "Al": 0.0}}}, "sites": {"on the Sc site": {"solution energy, eV": {"against pure Sc": {"r²SCAN": 1.45, "PBEsol": 1.37, "RPBE": 1.19, "optB86b-vdW": 1.36}, "Sc-rich": {"r²SCAN": 1.45, "PBEsol": 1.37, "RPBE": 1.19, "optB86b-vdW": 1.36}, "Al-rich": {"r²SCAN": 0.46, "PBEsol": 0.44, "RPBE": 0.32, "optB86b-vdW": 0.4}}, "agreement": "r²SCAN, PBEsol, RPBE and optB86b-vdW put its value against pure Sc from 1.19 to 1.45 eV, a spread of 18% of r²SCAN's value.", "in r²SCAN": {"guest's nearest atoms' distances, Å": {"Al": [2.6, 2.61, 2.62, 2.63, 2.64, 2.65, 2.68, 2.69]}, "guest's Bader charge, e": -1.18, "guest's Bader volume, Å³": 19.8, "guest's moment, μB": 2.45, "relaxation volume, Å³": -9.3, "those distances in the perfect crystal, Å": {"Al": [2.92, 2.92, 2.92, 2.92, 2.92, 2.92, 2.92, 2.92], "Sc": [3.37, 3.37, 3.37, 3.37, 3.37, 3.37]}, "guest's distance from the site, Å": 0.04, "largest move of a host atom, Å": 0.33, "strain energy of the fixed cell, eV": 0.01, "atoms around the guest (x y z from it, Å)": "Al -1.50 -1.51 1.50; Al 1.54 -1.49 1.49; Al -1.48 1.52 -1.54; Al 1.52 1.52 -1.52; Al -1.49 1.57 1.51; Al 1.53 -1.51 -1.56; Al -1.51 -1.53 -1.59; Al 1.56 1.57 1.52; Sc -3.39 0.02 -0.03; Sc 0.03 0.03 3.41; Sc 0.02 -3.41 -0.04; Sc 3.45 0.02 -0.03; Sc 0.02 3.47 -0.02; Sc 0.02 0.01 -3.48"}}, "on the Al site": {"solution energy, eV": {"against pure Al": {"r²SCAN": 0.64, "PBEsol": 0.54, "RPBE": 0.41, "optB86b-vdW": 0.48}, "Sc-rich": {"r²SCAN": -0.35, "PBEsol": -0.4, "RPBE": -0.45, "optB86b-vdW": -0.47}, "Al-rich": {"r²SCAN": 0.64, "PBEsol": 0.54, "RPBE": 0.41, "optB86b-vdW": 0.48}}, "agreement": "r²SCAN, PBEsol, RPBE and optB86b-vdW put its value against pure Al from 0.41 to 0.64 eV, a spread of 36% of r²SCAN's value.", "in r²SCAN": {"guest's nearest atoms' distances, Å": {"Sc": [2.85, 2.85, 2.85, 2.85, 2.85, 2.86, 2.86, 2.86], "Al": [3.34, 3.34, 3.35, 3.35, 3.35, 3.36]}, "guest's Bader charge, e": -1.33, "guest's Bader volume, Å³": 22.8, "guest's moment, μB": 2.33, "relaxation volume, Å³": -3.3, "guest's moment in the other methods, μB": {"PBEsol": 0.92, "RPBE": 1.82, "optB86b-vdW": 1.19}, "those distances in the perfect crystal, Å": {"Sc": [2.92, 2.92, 2.92, 2.92, 2.92, 2.92, 2.92, 2.92], "Al": [3.37, 3.37, 3.37, 3.37, 3.37, 3.37]}, "guest's distance from the site, Å": 0.01, "largest move of a host atom, Å": 0.07, "strain energy of the fixed cell, eV": 0.0, "atoms around the guest (x y z from it, Å)": "Sc -1.64 -1.64 -1.65; Sc -1.64 -1.64 1.65; Sc -1.64 1.65 -1.65; Sc -1.64 1.65 1.65; Sc 1.66 -1.64 -1.65; Sc 1.66 -1.64 1.65; Sc 1.66 1.65 -1.65; Sc 1.66 1.65 1.65; Al -3.34 0.00 0.00; Al 0.01 -3.34 0.00; Al 0.01 0.00 -3.35; Al 0.01 3.35 0.00; Al 0.01 0.00 3.35; Al 3.36 0.00 0.00"}}}, "compared": {"Sc-rich": {"lowest of these sites": {"r²SCAN": "Al site", "PBEsol": "Al site", "RPBE": "Al site", "optB86b-vdW": "Al site"}, "each route's highest saddle over the guest on its lowest site, eV": {"by Sc vacancies": {"r²SCAN": 4.29, "PBEsol": 4.32, "RPBE": 3.75, "optB86b-vdW": 4.21}, "by Al vacancies": {"PBEsol": 3.19, "RPBE": 2.82, "optB86b-vdW": 3.0}}, "lowest of these routes": {"r²SCAN": "by Al vacancies", "PBEsol": "by Al vacancies", "RPBE": "by Al vacancies", "optB86b-vdW": "by Al vacancies"}}, "Al-rich": {"lowest of these sites": {"r²SCAN": "Sc site", "PBEsol": "Sc site", "RPBE": "Sc site", "optB86b-vdW": "Sc site"}, "each route's highest saddle over the guest on its lowest site, or in a pair with a vacancy where that lies lower, eV": {"by Sc vacancies": {"r²SCAN": 1.51, "PBEsol": 1.61, "RPBE": 1.27, "optB86b-vdW": 1.43}, "by Al vacancies": {"PBEsol": 4.22, "RPBE": 3.81, "optB86b-vdW": 4.03}}, "such a pair's depth under the lowest site, with its vacancy paid for and with no clusters, eV": {"on Sc sites": {"r²SCAN": -0.05, "PBEsol": -0.16, "RPBE": 0.03, "optB86b-vdW": 0.0}}, "lowest of these routes": {"r²SCAN": "by Sc vacancies", "PBEsol": "by Sc vacancies", "RPBE": "by Sc vacancies", "optB86b-vdW": "by Sc vacancies"}}}, "notes_on_the_results": {"doubts": ["In r²SCAN the guest and a vacancy on the Sc sites still repel by 0.30 eV when 4.77 Å apart. If that comes from the cell's size, that site's solution, binding and activation energies are off by up to as much.", "The route by Sc vacancies has doubts, which its own record lists.", "The route by Al vacancies has doubts, which its own record lists."]}, "run_times": ["r²SCAN relaxation of the perfect supercell, in our DFT code (108 atoms): 83 s on 16 vCPUs (AMD EPYC).", "r²SCAN single points at the full cutoff, on the fine mesh with a search for lower electronic states, and on the coarse mesh, in our DFT code, 3 runs (108 atoms): 33 to 47 s each on one H100.", "single points in PBEsol, RPBE, optB86b-vdW, in our DFT code, 3 runs (108 atoms): 12 to 37 s each on one H100.", "relaxations of a reference crystal or molecule in each functional, in our DFT code, 8 runs (1 to 2 atoms): 6 to 23 s each on 8 vCPUs (AMD EPYC, AMD EPYC 9755, Intel Xeon).", "a search for single sites' forms with the learned potential PET-OMat-S 1.0, which only proposes structures, 2 runs (108 atoms): 56 to 63 s each on 4 vCPUs (AMD EPYC).", "r²SCAN relaxations of one site, in our DFT code, 2 runs (108 atoms): 307 to 800 s each on 8 vCPUs (AMD EPYC 9755)."]}